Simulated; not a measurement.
{"step": "MoO(HCl)(NH2)Cl2* → MoO(NH2)Cl2* + HCl*", "face": "β-Mo₂N(001)", "about": "Part of a network of reactions for the thermal atomic layer deposition of Mo2N on itself. The slab was cut from the crystal at rev-vdW-DF2's lattice (a = 4.244, c = 7.987 Å), and is 10.3 Å thick, with its lowest 67% of atoms held and Mo and N outermost. In rev-vdW-DF2 it had the lowest surface energy of 12 endings with the film's own formula, of 8 low-index faces that aren't polar, each in its smallest cell. In rev-vdW-DF2's tests of this slab with Cl, CO and an adatom, a finer k-mesh than the energies' moved an energy of adsorption by up to 0.03 eV (1.3%), a wider cell (where the site was the same) by 0.01 eV (0.4%), and more held layers by 0.01 eV (0.6%), where the percentages are of those energies' mean size. In rev-vdW-DF2 3.5% of the bulk crystal's phonon modes are imaginary, down to 125i cm⁻¹, so it may distort, though this slab didn't. By that functional's static energies this ending would take up more N wherever the film is stable, so a lone fragment here binds to a face that would probably be partly covered. Vibrations are taken on a rigid slab, so by the reduced mass the stretch of a bond to one of its N, other than H's, can be a quarter or more too low. The film is taken to be this form of the crystal, though it may grow in another, or be amorphous.", "method": "Plane-wave PAW DFT in our DFT code. rev-vdW-DF2 made the structures and vibrations, from starts that learned potentials proposed, and r²SCAN+rVV10, optB88-vdW and RPBE are single points on those structures. optB88-vdW is close kin to rev-vdW-DF2, so their agreement shows little, and RPBE has no dispersion, so it binds large fragments too weakly. A star marks what is adsorbed. Each fragment is alone in its cell on a clean face, where a film that grows is crowded and rough. Energies are electronic, with no zero-point energy unless they say so. The slab is Mo72N36, with its lowest 72 atoms held, in a cell of 1.08 nm² by 30 Å, with a dipole correction. Its k-mesh is 2×2 shifted for structures and 3×3 shifted for energies, which are extrapolated from a Gaussian smearing of 0.2 eV. Each energy had a search for lower electronic states. rev-vdW-DF2's also tested for a magnet, and the other methods have spin only where it found one. Wavenumbers are with the slab held still, so by the reduced mass the stretch of a bond to one of its atoms is too low, by up to about half where that atom is much the lighter. Reactants and products are each at their lowest found, and apart, from runs that aren't among those timed here. Atoms count as bonded within 1.22 times the sum of their covalent radii plus 0.1 Å, and hollows of different stacking aren't told apart.", "search": "The learned potential PET-MAD began 18 scans and 40 guesses with the bonds half made, and refined the lowest, which it also tried at 24 other places. Another learned potential climbed from 32 copies of the lowest tops. DFT tried 4 of the lowest paths, and a lower one may exist. Moves between sites and conformers are taken to be faster than the step. One calculator jumped between all these structures, which is the likely cause of any warning on its trajectory's energy.", "known_errors": ["Against 15 barriers of small molecules on Ru, Rh, Ir and NiAl, derived from measurements (three are those of functionals that match molecular beams, one of them RPBE), the mean absolute error was 0.41 eV (46% of the mean size) in rev-vdW-DF2, 0.50 (55%) in r²SCAN+rVV10, 0.35 (39%) in optB88-vdW and 0.16 (18%) in RPBE. On average rev-vdW-DF2 put the 7 from the gas 0.56 eV (77%) too low, the 5 splittings on the surface 0.29 eV (31%) too low and the 3 recombinations 0.28 eV (22%) too high. In rev-vdW-DF2, 29 differences between them of over 0.2 eV (0.87 on average) were 58% off, and 86% had the right sign. So rev-vdW-DF2 missed our pass mark (0.2 eV and 25%, with differences under 50% off and 85% right in sign). RPBE met it. Trends between faces are barely tested. No measured case had a halogen, a precursor or a large ligand, or was on Mo or a silicide.", "In all 26 whole reactions that were checked against tabulated enthalpies (of metal halides, carbonyls and RuO₄), all four methods put the way from the gaseous precursor to the film too far uphill, by a mean 1.6 to 1.9 eV a molecule (47% to 57% of the mean size). Their spread doesn't show this error, and how it's shared among the steps is unknown.", "A random 162 steps were searched again on PET-MAD alone, about three times as hard and from another seed. In rev-vdW-DF2 its top was over 0.1 eV lower (about 14% of a typical barrier) in 24, and that much higher in 11. Only 10 of the lower ones were converged saddles that lead to the products, and those were at most 0.5 eV lower.", "As a test of the program alone, VASP made r²SCAN+rVV10 single points on the same structures for 1099 steps of smaller fragments without spin. Its barriers differed from our DFT code's by a mean 0.004 eV (0.6% of their mean size), and by at most 0.03."], "outcome": "The top is a saddle that was converged on DFT's forces, with a negative curvature along its mode. DFT relaxations from its two sides gave the structures before and after it. Those could stop at 0.05 eV/Å, so either may be a shelf and no true minimum. The saddle's mode hardly changes the reacting Mo–Cl distance, so it's mainly another motion, such as a turn, a slide or an approach to the slab.", "reaction_energy_eV": {"rev-vdW-DF2": -0.06, "r²SCAN+rVV10": -0.05, "optB88-vdW": -0.08, "RPBE": 0.02, "range": "0.10 eV, of values near zero (0.03 eV without RPBE)", "signs": "too near zero to tell"}, "in_rev-vdW-DF2": {"apart": {"MoO(HCl)(NH2)Cl2*": "Mo to 4 Mo; Cl to 1 Mo (×2); N to 1 Mo; O to 1 Mo", "MoO(NH2)Cl2*": "Mo to 4 Mo; Cl to 1 Mo (×2); N to 1 Mo; O to 1 Mo", "HCl*": "Cl to 1 Mo"}, "along_the_path": {"before": {"eV_against_the_top_on_the_structures_mesh": -0.12, "parting_Mo1–Cl2_Å": 2.89, "bonded": "Mo to 4 Mo; Cl to 1 Mo (×2); N to 1 Mo; O to 1 Mo"}, "top": {"eV_against_the_top_on_the_structures_mesh": 0.0, "parting_Mo1–Cl2_Å": 4.25, "bonded": "Mo to 4 Mo; Cl to 1 Mo (×2); N to 1 Mo; O to 1 Mo"}, "after": {"eV_against_the_top_on_the_structures_mesh": -0.47, "parting_Mo1–Cl2_Å": 5.13, "bonded": "Mo to 4 Mo; Cl to 1 Mo (×3); N to 1 Mo; O to 1 Mo"}}, "at_the_top": {"bonds_to_the_slab_Å": {"Mo1–Mo(s)": [2.71, 2.85, 2.9, 2.9], "Cl4–Mo(s)": [2.49], "Cl5–Mo(s)": [2.49], "N6–Mo(s)": [2.15], "O9–Mo(s)": [2.01]}, "own_bonds_Å": {"Cl2–H3": 1.3, "Mo1–Cl4": 2.41, "Mo1–Cl5": 2.4, "Mo1–N6": 2.18, "N6–H7": 1.02, "N6–H8": 1.02, "Mo1–O9": 1.85}, "bader_charge_e": -1.27, "bader_charges_e": {"Mo1": 1.28, "Cl2": -0.29, "H3": 0.26, "Cl4": -0.55, "Cl5": -0.55, "N6": -1.2, "H7": 0.36, "H8": 0.36, "O9": -0.95}, "work_function_eV": {"clean": 4.15, "with_it": 4.66}, "d_band_centre_of_the_bonded_atoms_when_clean_eV": -0.3, "largest_move_of_a_slab_atom_Å": 0.14, "wavenumbers_cm-1": "89i 15 18 52 72 99 102 122 147 188 195 196 215 246 272 306 362 395 497 595 675 739 774 1496 2720 3345 3425", "structure_Å": "Mo1 0.00 0.00 1.73; Cl2 1.76 -0.89 5.49; H3 1.23 -0.48 4.39; Cl4 1.78 1.55 2.21; Cl5 -1.56 -1.76 2.21; N6 1.53 -1.54 2.00; H7 1.24 -2.42 2.43; H8 2.43 -1.27 2.40; O9 -1.29 1.31 1.85; Mo(s) -1.42 -1.56 -0.27; Mo(s) 1.57 1.40 -0.27; Mo(s) -1.37 1.38 -0.16; Mo(s) 1.50 -1.52 -0.16"}}, "run_times": ["a search for a fragment's poses with the learned potential PET-MAD (117 atoms): 1,382 s on 16 vCPUs (AMD EPYC).", "a search for a step's saddles with the learned potential PET-MAD (117 atoms): 1,782 s on 16 vCPUs (AMD EPYC).", "rev-vdW-DF2 search for a saddle and its ends in our DFT code, with the learned potential PET-MAD choosing the steps, 2 runs (117 atoms): 2,133 to 3,948 s each on 16 vCPUs (AMD EPYC, Intel Xeon).", "rev-vdW-DF2 relaxation of a slab in our DFT code (108 atoms): 56 s on 16 vCPUs (AMD EPYC).", "rev-vdW-DF2 single point on a slab in our DFT code, with a search for lower electronic states, 3 runs (108 to 117 atoms): 44 to 733 s each on 16 vCPUs (AMD EPYC, Intel Xeon).", "r²SCAN+rVV10 single point on a slab in our DFT code, with a search for lower electronic states, 2 runs (108 to 117 atoms): 206 to 434 s each on 16 vCPUs (AMD EPYC, Intel Xeon).", "optB88-vdW single point on a slab in our DFT code, with a search for lower electronic states, 2 runs (108 to 117 atoms): 97 to 107 s each on 16 vCPUs (AMD EPYC, Intel Xeon).", "RPBE single point on a slab in our DFT code, with a search for lower electronic states, 2 runs (108 to 117 atoms): 61 to 348 s each on 16 vCPUs (AMD EPYC, Intel Xeon).", "searches for saddles and their ends with a learned potential, and not DFT (117 atoms): 45 s on one shared H100.", "rev-vdW-DF2 force constants of an adsorbate by finite differences in our DFT code, 2 runs (117 atoms): 986 to 1,225 s each on 16 vCPUs (Intel Xeon)."]}